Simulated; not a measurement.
{"formula": "YInBr6", "space_group": "C2", "property": "lattice thermal conductivity", "of": {"temperature_K": 600}, "method": {"name": "the phonons' Boltzmann equation with three-phonon, four-phonon and isotope scattering, and wave-like tunnelling between branches, on forces from r²SCAN+rVV10", "program": "The DFT code, phono3py 4.13 and FourPhonon 1.3, with our own scripts for the force constants", "known_error": "Our test against measurement left out runs that failed such a check."}, "notes": ["The crystal is taken as perfectly ordered, and any mixing of its elements on one kind of site, as in a solid solution, would usually lower the conductivity, and greatly if their masses differ widely.", "An element's sites are numbered in the order in which the structure lists them.", "Wavevectors q are in the reciprocal axes of the conventional cell.", "The remaining notes are on the crystal's structure and ground state.", "The gap of a halide in r²SCAN+rVV10 is typically 25 to 35% too narrow, by our tests."], "caution": "Some of these results are doubtful; see the notes after them.", "structure": {"cell": {"a": 6.889, "b": 11.922, "c": 6.739, "beta": 109.65}, "sites": [["Y", "2a", 0, 0, 0], ["In", "2a", 0, 0.3325, 0], ["Br", "4c", 0.2333, 0.1719, 0.2513], ["Br", "4c", 0.2379, 0.3358, 0.7553], ["Br", "4c", 0.2546, 0.9903, 0.7525]], "relaxed_in": "r²SCAN+rVV10", "starting_structure": "a calculated one from the Open Quantum Materials Database"}, "values": {"conductivity_W_per_m_K": null}, "ground_state": {"method": "r²SCAN+rVV10", "program": "dft", "energy_above_hull_meV_per_atom": 12, "magnetic_order": "none"}, "notes_on_the_results": {"notes": ["The conductivity isn't settled, since much of the heat would pass by tunnelling between modes, which this method overestimates in a crystal of weakly bound layers, chains or molecules.", "The solution itself came to 0.44 W/(m K), as a mean over directions. That and the figures below may be far off, and count as no values. The force constants were fitted to the forces in 178 randomly displaced supercells, with Born charges found by perturbation theory with r²SCAN.", "By direction, the solution came to 0.54 W/(m K) along a, 0.52 along b and 0.27 along c, and its principal values are 0.24, 0.52 and 0.54. The lowest lies 1° from the normal to a and b. The lowest isn't settled, since much of it is tunnelling between modes, which this method overestimates across weakly bound layers or chains.", "The heat capacity is 1.26 MJ/(m³ K). In displacements as large as classical thermal motion's, the cubic forces are 30% of the harmonic ones. The strongest bonds set that figure, which says little of a loosely held atom. Over all the modes, most of which carry little heat, the phonons' widths are on average 7.9% of their frequencies. Four-phonon collisions make 28% of the scattering of those that carry the heat.", "Half of the heat is carried by phonons below 24 cm⁻¹, and nine tenths below 70, in a spectrum that reaches 236 and whose widest gap runs from 122 to 136. Half is carried by free paths of over 6.5 nm, in modes that hold 1.4% of the heat capacity. Half is carried by phonons that are faster than 1.3 km/s, and half by those that live longer than 4.4 ps. These medians follow whichever modes still carry the heat, so more scattering can raise them.", "By frequency, in steps of 10 cm⁻¹ from zero, the shares of the heat are 9, 32, 28, 13, 4, 4, 2, 3, 2 and 1%, with 4% above 100. By branch, counted from the lowest at each wavevector, the first 6 carry 24, 30, 28, 3, 1 and 2%, and the other 18 together 12%.", "These are the 8 modes with the largest shares of the heat on this mesh of 1,210 wavevectors, each with its number of equivalent wavevectors, its frequency, speed and lifetime, and their joint share: branch 3 at q = (1/11, 0, 0), ×2, 12 cm⁻¹, 2.6 km/s, 24 ps, 2.3%; branch 3 at q = (0, 1/5, 0), ×2, 15 cm⁻¹, 2.6 km/s, 17 ps, 2.3%; branch 3 at q = (1/11, 1/5, 0), ×4, 18 cm⁻¹, 2.5 km/s, 10 ps, 1.9%; branch 3 at q = (1/11, 0, −1/11), ×2, 13 cm⁻¹, 2.5 km/s, 18 ps, 1.7%; branch 3 at q = (0, 1/5, 1/11), ×4, 17 cm⁻¹, 2.3 km/s, 8.7 ps, 1.4%; branch 2 at q = (1/11, 0, 0), ×2, 6 cm⁻¹, 1.3 km/s, 55 ps, 1.4%; branch 3 at q = (1/11, 1/5, −1/11), ×4, 20 cm⁻¹, 2.4 km/s, 6.9 ps, 1.2%; branch 3 at q = (0, 0, 1/11), ×2, 11 cm⁻¹, 2.2 km/s, 17 ps, 1.2%. The modes nearest Γ also stand for the longer waves that the mesh misses, so their shares, and those of the lowest frequencies, depend on the mesh. The four-phonon rates are sampled at random, so the lifetime and share of a mode that is scattered mostly that way can be far off.", "It would be 31% higher without four-phonon scattering, the same with one isotope of each element, and 2% lower by relaxation times, which treat every collision as resisting the flow. Tunnelling between modes gives 32% of it, or 0.14 W/(m K), which is left out of the shares of the heat above. Our own correction for the longest sound waves, which phono3py's mesh samples poorly, gives 7% of the conductivity. In grains of 100 nm, whose walls scatter every phonon, it is 0.40 W/(m K), or 91% as much. That includes 0.14 W/(m K) of tunnelling, which was calculated again with the walls' scattering added to the modes' widths. Of the heat in those grains, tunnelling aside, half is carried below 25 cm⁻¹ and nine tenths below 73, and the lowest three branches carry 80%. Tunnelling isn't calculated again for the mean values without four-phonon scattering and with one isotope of each element, but is held at 0.14 W/(m K).", "By the fitted force constants, the lowest optical mode at Γ is 45 cm⁻¹, with 73% of its kinetic energy on Br (40% on Br3 and 20% on Br1) and 22% on Y; and the lowest mode of the waves that double the cell, at q = (0, 0, 1/2), is 19 cm⁻¹, moving the atoms mostly along b, with 68% of its kinetic energy on Br (23% on Br2 and 23% on Br1), 18% on In and 14% on Y. Under 40 cm⁻¹ the fit can be off by tens of cm⁻¹, and can hide a weak instability. A mode can be low because its atoms are heavy, so these shares needn't show which atom is held most loosely.", "At 600 K its phonons are strongly damped. Heat then also shifts their frequencies, which is left out, and can change the value by a third or more.", "A separate calculation of its harmonic spectrum, by frozen waves, found no imaginary mode at its own wavevectors."]}, "run_times": {"this_property": ["Drawing of randomly displaced supercells: 1 s on 4 vCPUs (AMD EPYC).", "r²SCAN+rVV10 single point, 52 runs: from 5 s to 19 s (both of those: 40 atoms, 4 k-points) on 16 vCPUs, summing to 8.2 min.", "r²SCAN+rVV10 single point, 130 runs: from 9 s (24 atoms, 2 k-points) to 28 s (32 atoms, 4 k-points) on 4 vCPUs (Intel Xeon), summing to 35 min.", "r²SCAN DFPT permittivity and Born charges with their ground state (8 atoms, 36 k-points, further k-points of its own for the field's response): 12 s on 16 vCPUs (AMD EPYC).", "phono3py and FourPhonon, phonon Boltzmann transport with three-phonon scattering and randomly sampled four-phonon processes, after a fit of force constants to given forces (8 atoms, 1,210 three-phonon q-points): 7.2 min on 16 vCPUs (AMD EPYC).", "Together these used 6.5 vCPU-hours."]}}